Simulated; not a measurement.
{"formula": "PtGeTe4", "space_group": "C2/m", "property": "Bader charges", "method": {"name": "r²SCAN+rVV10, with Bader's analysis of the density", "program": "our DFT code", "known_error": "In our tests on over 100 crystals, our DFT code's and VASP's mean charges of an element differed by 0.01 e in the median, and by about 0.3 e at most, in perchlorates, where our DFT code's match a calculation with all the electrons."}, "notes": ["Sites are numbered by element in the order of the structure's list, and are given only where an element's atoms differ by 0.05 e or more.", "A Bader charge is not an oxidation state: in a salt it's usually smaller, and in an alloy it also counts how the atoms share the space.", "Our own script averages the atoms' charges, and gives any maximum of the density on a bond between two like atoms of a non-metal or metalloid to those atoms.", "Electrons between the atoms, as in an electride, count as an atom's unless the density has a maximum there.", "The values leave out spin–orbit coupling."], "structure": {"cell": {"a": 13.043, "b": 4.066, "c": 6.903, "beta": 121.3}, "sites": [["Pt", "2a", 0, 0, 0], ["Ge", "2d", 0, 0.5, 0.5], ["Te", "4i", 0.1395, 0, 0.4593], ["Te", "4i", 0.37, 0, 0.0263]], "relaxed_in": "r²SCAN+rVV10", "starting_structure": "a calculated one from the Alexandria database"}, "values": {"mean_charges_e": {"Pt": -0.41, "Ge": 0.38, "Te": 0.01}, "charges_of_unlike_sites_e": {"Te1": -0.04, "Te2": 0.06}, "mean_basin_volumes_Å3": {"Pt": 21.0, "Ge": 17.8, "Te": 29.4}}, "ground_state": {"method": "r²SCAN+rVV10", "program": "our DFT code", "energy_above_hull_meV_per_atom": 53, "magnetic_order": "none"}, "notes_on_the_results": {"notes": ["The remaining notes are on the crystal's structure and ground state.", "The crystal's relaxation began in space group P-1 with 6 atoms in the primitive cell, and ended within 0.03 Å of the higher symmetry of space group C2/m."]}, "run_times": {"this_property": ["Our DFT code, r²SCAN+rVV10 single point with Bader charges (6 atoms, 640 k-points): 20 s on 16 vCPUs (AMD EPYC)."]}}